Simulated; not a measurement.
{"material": "amorphous Hf₆₄Al₂₅Y₁₁ oxide", "family": "amorphous high-κ oxides", "design": {"base": "Hf", "second": "Y", "second_percent": 11, "third": "Al", "third_percent": 25, "fourth": null, "fourth_percent": 0, "nitrogen": 0}, "nominal_atomic_percent": {"Al": 8.87, "Hf": 22.7, "O": 64.54, "Y": 3.9}, "method": "One cell of this glass, which learned potentials quenched from the melt and DFT then relaxed. One cell's values scatter about the glass's. Springs kept the hot anions from pairing. So fast a quench leaves more disorder than a real glass has, and the composition may really crystallise or unmix. VASP then calculated the cells in r²SCAN+rVV10 at one k-point, without spin. A cell counts as relaxed if no force is over 0.15 eV/Å. A learned potential proposes how the ions follow a strain or a field, and directions in which it slides are pinned. That can leave one cell's modulus a fifth too high. The moduli are Voigt's averages, an upper bound. Neighbours are counted within 1.32 times the cation's usual distance to its three nearest anions, and their means are over the cations. The mean bond length averages each kind of bond's median. The formation energy is from the elements' crystals and molecules, whose runs had their own cutoff and k-meshes, with no correction. The electrons' responses are plain r²SCAN's. The spectrum is of independent electrons on a finer mesh, with the empty bands raised by HSE06's shift. Tauc's line is fitted where α is 30,000 to 200,000 per cm, and no gap is given where it ends well below the cells' lowest transitions. The index is at 633 nm, from ε∞ in a finite field, with that spectrum's dispersion.", "check_against_measurements": {"summary": "Against measurements on dense films and bulk glasses of oxides and oxynitrides, this method's mean error, and its root-mean-square error in a change, were: density 1% low and 5% (45 cases); Young's modulus 18% low and 21% (29 cases); index 1% high and 3% (34 cases); dielectric constant κ 3% low and 37% (76 cases); Tauc gap 13% low and 23% (31 cases, and 1 with no value). Over amorphous materials of all sorts, they were 1% high and 2% for 50 bond lengths, and 1% high and 13% for 53 coordination numbers. No formation energy or thermal conductivity was compared.", "properties": {"density": {"bar": "met", "least_change_taken_as_resolved": "12%"}, "Young's modulus": {"bar": "missed, with an error in a change of 21% (23% among films), against a bar of 11% and 64% for predicting no change", "least_change_taken_as_resolved": "26%"}, "refractive index": {"bar": "missed, with an error in a change of 4.1% among films, against a bar of 3.5% and 19% for predicting no change", "least_change_taken_as_resolved": "7%"}, "dielectric constant κ": {"bar": "missed, with an error in a change of 37% (45% among films), against a bar of 15% and 90% for predicting no change", "least_change_taken_as_resolved": "57%"}, "Tauc gap": {"bar": "missed, with an error in a change of 23%, against a bar of 9% and 39% for predicting no change", "least_change_taken_as_resolved": "26%"}, "mean bond length": {"bar": "missed, with an error in a change of 2.7% among films, against a bar of 2% and 22% for predicting no change", "least_change_taken_as_resolved": "4%"}, "mean coordination number": {"bar": "missed, with an error in a change of 13% (15% among films), against a bar of 10% and 69% for predicting no change", "least_change_taken_as_resolved": "17%"}}}, "atoms_in_the_cell": {"Al": 8, "Hf": 22, "O": 62, "Y": 4}, "density_g_per_cm3": 7.982, "youngs_modulus_gpa": 171.106, "mean_coordination": 6.176, "mean_bond_length_angstrom": 2.094, "formation_energy_ev_per_atom": -3.658, "static_dielectric_constant": 18.391, "refractive_index": 2.018, "tauc_gap_ev": 5.679, "bulk_modulus_gpa": 147.034, "shear_modulus_gpa": 65.505, "electronic_dielectric_constant": 3.967, "hse06_gap_between_levels_at_gamma_ev": 5.678, "failures": [], "structure_from_the_learned_potential": {"cubic_cell_side_angstrom": 10.474, "positions_angstrom": {"Al": [[5.694, 5.077, 7.242], [4.074, 7.915, 8.196], [0.57, 9.94, 0.268], [7.334, 2.242, 7.045], [3.619, 3.462, 7.935], [0.643, 3.506, 6.92], [1.777, 1.361, 2.517], [5.574, 7.538, 5.765]], "Hf": [[1.02, 5.937, 9.019], [0.716, 7.017, 2.493], [8.84, 0.878, 9.073], [8.885, 7.991, 0.839], [2.994, 7.972, 0.447], [8.162, 9.321, 3.786], [8.02, 5.054, 2.384], [6.193, 9.764, 0.285], [5.821, 2.851, 10.362], [8.508, 5.19, 6.067], [1.865, 0.249, 8.207], [2.764, 9.12, 4.161], [0.288, 3.76, 3.892], [5.538, 7.276, 2.815], [5.042, 0.612, 3.161], [3.148, 4.828, 1.842], [0.171, 2.64, 0.573], [8.029, 1.647, 2.409], [5.19, 0.096, 7.834], [5.619, 4.031, 4.436], [0.242, 8.197, 6.137], [10.164, 0.874, 5.492]], "O": [[4.517, 2.414, 3.849], [5.951, 1.319, 6.592], [3.385, 9.479, 7.546], [9.004, 7.103, 6.361], [2.194, 9.879, 10.041], [7.41, 7.15, 2.125], [1.62, 4.029, 5.514], [4.673, 8.657, 9.764], [0.421, 1.335, 9.412], [2.698, 7.163, 9.099], [9.314, 0.761, 3.666], [0.559, 0.704, 1.495], [9.546, 6.063, 1.428], [7.209, 8.029, 10.188], [4.26, 3.955, 6.276], [0.38, 9.555, 7.63], [5.216, 0.934, 9.686], [2.452, 8.142, 2.43], [1.821, 2.994, 1.776], [6.874, 0.47, 3.829], [9.817, 4.597, 7.536], [6.141, 5.357, 3.039], [9.193, 5.256, 4.147], [4.14, 10.434, 4.931], [1.108, 1.747, 6.846], [1.885, 6.048, 0.693], [6.982, 3.745, 6.238], [5.104, 4.02, 8.689], [6.138, 1.366, 1.454], [7.242, 3.219, 3.415], [3.486, 1.669, 7.75], [6.248, 5.856, 5.591], [9.447, 9.633, 9.977], [7.506, 2.642, 8.792], [8.739, 1.792, 0.417], [9.145, 9.515, 5.547], [7.229, 4.18, 0.665], [2.008, 4.173, 8.13], [4.161, 7.614, 4.619], [1.23, 1.883, 4.104], [7.222, 5.809, 7.94], [4.416, 6.505, 7.131], [0.61, 8.239, 0.772], [0.086, 4.256, 9.986], [1.407, 5.238, 3.14], [5.806, 8.575, 7.213], [5.153, 9.203, 1.993], [3.016, 0.21, 2.706], [9.735, 3.085, 5.524], [7.16, 10.199, 8.777], [9.671, 8.264, 2.95], [7.881, 9.797, 1.641], [9.608, 6.825, 9.309], [4.295, 6.577, 1.362], [8.809, 1.251, 7.056], [9.55, 3.279, 2.267], [1.206, 6.682, 7.095], [6.607, 8.23, 4.451], [4.288, 3.591, 0.816], [3.856, 4.952, 3.744], [1.375, 7.481, 4.586], [1.3, 9.975, 5.229]], "Y": [[2.773, 5.856, 5.529], [7.919, 8.048, 8.137], [8.488, 4.825, 9.445], [3.089, 1.949, 5.465]]}}, "structure_relaxed_by_dft": {"cubic_cell_side_angstrom": 10.453, "positions_angstrom": {"Al": [[5.687, 5.055, 7.215], [4.077, 7.883, 8.184], [0.566, 9.939, 0.245], [7.304, 2.23, 7.026], [3.618, 3.445, 7.921], [0.645, 3.505, 6.911], [1.764, 1.354, 2.514], [5.56, 7.515, 5.762]], "Hf": [[1.018, 5.92, 9.009], [0.714, 7.001, 2.483], [8.826, 0.874, 9.04], [8.872, 7.997, 0.843], [2.981, 7.97, 0.443], [8.134, 9.287, 3.771], [8.007, 5.056, 2.38], [6.179, 9.748, 0.28], [5.823, 2.843, 10.336], [8.5, 5.161, 6.055], [1.853, 0.236, 8.171], [2.755, 9.099, 4.158], [0.288, 3.762, 3.883], [5.511, 7.257, 2.821], [5.034, 0.609, 3.149], [3.149, 4.83, 1.832], [0.165, 2.628, 0.579], [8.014, 1.638, 2.398], [5.17, 0.081, 7.811], [5.615, 4.022, 4.415], [0.238, 8.176, 6.13], [10.137, 0.867, 5.478]], "O": [[4.501, 2.412, 3.836], [5.932, 1.304, 6.568], [3.361, 9.43, 7.521], [8.996, 7.074, 6.345], [2.195, 9.867, 10.013], [7.405, 7.175, 2.163], [1.618, 4.013, 5.499], [4.663, 8.653, 9.739], [0.428, 1.309, 9.406], [2.712, 7.123, 9.088], [9.292, 0.751, 3.657], [0.544, 0.701, 1.497], [9.521, 6.059, 1.413], [7.194, 8.012, 10.172], [4.258, 3.941, 6.264], [0.327, 9.538, 7.636], [5.208, 0.933, 9.664], [2.458, 8.117, 2.428], [1.814, 2.987, 1.781], [6.86, 0.465, 3.824], [9.824, 4.612, 7.537], [6.126, 5.342, 3.008], [9.186, 5.257, 4.128], [4.137, 10.408, 4.923], [1.091, 1.747, 6.841], [1.865, 6.041, 0.698], [6.961, 3.734, 6.231], [5.105, 4.004, 8.667], [6.114, 1.375, 1.456], [7.237, 3.214, 3.418], [3.475, 1.649, 7.736], [6.239, 5.84, 5.56], [9.416, 9.616, 9.965], [7.491, 2.635, 8.768], [8.71, 1.792, 0.402], [9.126, 9.484, 5.528], [7.222, 4.169, 0.667], [2.011, 4.162, 8.113], [4.15, 7.603, 4.612], [1.206, 1.871, 4.097], [7.218, 5.789, 7.907], [4.419, 6.484, 7.109], [0.622, 8.237, 0.762], [0.091, 4.25, 9.978], [1.417, 5.23, 3.141], [5.795, 8.548, 7.211], [5.135, 9.182, 1.99], [3.003, 0.206, 2.71], [9.709, 3.114, 5.529], [7.143, 10.182, 8.759], [9.669, 8.264, 2.934], [7.858, 9.801, 1.642], [9.592, 6.825, 9.29], [4.287, 6.564, 1.35], [8.782, 1.252, 7.024], [9.526, 3.269, 2.264], [1.218, 6.68, 7.087], [6.582, 8.217, 4.462], [4.272, 3.582, 0.797], [3.857, 4.96, 3.729], [1.366, 7.472, 4.574], [1.312, 9.965, 5.264]], "Y": [[2.763, 5.843, 5.516], [7.93, 8.04, 8.124], [8.476, 4.832, 9.435], [3.08, 1.931, 5.449]]}}, "run_times": ["melt and quench on the learned potential PET-MAD-S 1.6 (with VASP's single points, to correct its pressure), 6 runs (96 to 104 atoms): 8,055 to 9,783 s each on 4 vCPUs (AMD EPYC).", "r²SCAN+rVV10 relaxation in VASP, 6 runs (96 to 104 atoms): 339 to 1,042 s each on 16 vCPUs (AMD EPYC).", "r²SCAN response to a field in VASP, 4 runs (96 to 104 atoms): 1,541 to 1,902 s each on 16 vCPUs (AMD EPYC).", "r²SCAN+rVV10 force constants in VASP, 4 runs (96 to 104 atoms): 628 to 713 s each on 16 vCPUs (AMD EPYC).", "r²SCAN+rVV10 elastic constants in VASP, 6 runs (96 to 104 atoms): 785 to 1,070 s each on 16 vCPUs (AMD EPYC, Intel Xeon).", "HSE06 levels in VASP, 4 runs (96 to 104 atoms): 148 to 355 s each on 16 vCPUs (AMD EPYC, Intel Xeon).", "r²SCAN optical spectrum in VASP, 4 runs (96 to 104 atoms): 600 to 978 s each on 16 vCPUs (AMD EPYC)."]}